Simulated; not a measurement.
{"formula": "Y4Al2O9", "space_group": "P2_1/c", "property": "point defect", "of": {"defect": "Y vacancy", "site": ["Y", "4e", 0.3394, 0.1272, 0.9382]}, "method": {"name": "HSE06 supercell at one k-point, with the atoms held where r²SCAN left them after a search in PBEsol, and corrected for its size", "program": "VASP 6.6.1, with our DFT code for the band gap and the permittivities, and pydefect 0.10.1 for the correction", "known_error": "This sort of defect wasn't checked systematically, but donors' levels deeper than 0.1 eV were 0.3 eV from measured ones on average, and anion vacancies' 0.5 eV; it binds localised holes less deeply than our study in r²SCAN, by up to 2 eV in the widest gaps."}, "notes": ["Only the nearest neighbours are listed, so longer bonds may be left out.", "The remaining notes are on the crystal's structure and ground state.", "The gap in r²SCAN is typically 20 to 30% too narrow, by our tests."], "caution": "Some of these results are doubtful; see the notes after them.", "values": {"host_band_gap_eV": 6.04, "stable_charges": [2, 1, 0, -3], "further_charges_may_be_stable": true, "transition_levels": [{"charges": "+2/+1", "above_valence_band_eV": 0.97, "below_conduction_band_eV": 5.06}, {"charges": "+1/0", "above_valence_band_eV": 1.64, "below_conduction_band_eV": 4.4}, {"charges": "0/-3", "above_valence_band_eV": 1.78, "below_conduction_band_eV": 4.25}]}, "structure": {"cell": {"a": 7.373, "b": 10.47, "c": 11.136, "beta": 108.53}, "sites": [["Y", "4e", 0.0232, 0.0956, 0.3064], ["Y", "4e", 0.1624, 0.621, 0.5845], ["Y", "4e", 0.3394, 0.1272, 0.9382], ["Y", "4e", 0.476, 0.6098, 0.2146], ["Al", "4e", 0.217, 0.1798, 0.6277], ["Al", "4e", 0.3459, 0.6777, 0.886], ["O", "4e", 0.0738, 0.2349, 0.4807], ["O", "4e", 0.0777, 0.506, 0.3932], ["O", "4e", 0.2115, 0.0171, 0.653], ["O", "4e", 0.2107, 0.7366, 0.2526], ["O", "4e", 0.2309, 0.2387, 0.2687], ["O", "4e", 0.304, 0.5185, 0.8389], ["O", "4e", 0.3628, 0.731, 0.0378], ["O", "4e", 0.4334, 0.2391, 0.6163], ["O", "4e", 0.436, 0.5074, 0.608]], "relaxed_in": "r²SCAN", "starting_structure": "a measured one from the Crystallography Open Database"}, "ground_state": {"method": "r²SCAN", "program": "our DFT code", "energy_above_hull_meV_per_atom": 20, "magnetic_order": "none"}, "notes_on_the_results": {"notes": ["Charges from +3 to −3 were calculated, in a supercell of 120 atoms whose images lie 11.2 Å apart. There, at one mean-value k-point, away from Γ, VASP relaxed 54 defect structures with PBEsol, and then, with r²SCAN, the best at each charge that the defect held. A relaxation stops, often at its first step in the second functional, once it is predicted to gain under 4 meV more in the first or 8 meV in the second, and that gain is counted. One that runs out of steps may have up to 50 meV left. The size correction (after Kumagai and Oba) uses a static permittivity of 11.9 to 15.7 by axis. Of three sites it is on the one that is lowest at a charge of −3, by 0.64 and 1.43 eV in PBEsol. Its other charges were started only there, and on another site its levels may differ. Of the four sites that Y has, only three were calculated.", "VASP then ran HSE06 on seven of the defect's structures and on the perfect cell, with the atoms held. Those are the states that were stable in r²SCAN or might become so, and the hybrid hasn't tested any other charge. The valence-band top is the perfect cell's highest level, moved by r²SCAN's step from its k-point to the true top, and the gap of 6.0 eV is HSE06's by our DFT code.", "As the Fermi level rises through the gap, the defect's charge goes from +2 to +1, then 0, then −3. (+2/+1) lies 0.97 eV above the valence-band top and 5.06 eV below the conduction-band bottom. (+1/0) lies 1.64 eV above the valence-band top and 4.40 eV below the conduction-band bottom. (0/−3) lies 1.78 eV above the valence-band top and 4.25 eV below the conduction-band bottom. It takes more than one electron at once (negative U), and there the charge −1 lies 0.16 eV higher and −2 lies 0.02 eV higher.", "Counting from the valence-band top, the study from r²SCAN's energies, in the same gap, has (+2/+1) at 1.11 eV; (+1/−2) unsettled at 1.53 eV; (−2/−3) at 2.16 eV. That study's energy at a charge of −2 isn't plain r²SCAN's, whose self-interaction tends to spread a carrier. The trapped hole's energy is taken from its orbital, as calculated in the same structure without that carrier.", "At a charge of −3, its 7 nearest O (at first 2.26 to 2.59 Å away) move by 0.1 to 0.4 Å outwards. At a charge of 0, with one unpaired electron and 91% of the atoms' spin on two O, one O atom nearby moves 1.3 Å towards the site, and then has 1 O at 1.36 Å. At a charge of +1, one O atom nearby moves 2.1 Å, into the empty site, and then has 2 O at 1.49 Å. At a charge of +2, with one unpaired electron and 90% of the atoms' spin on three O, one O atom nearby moves 2.2 Å, into the empty site, and then has 2 O at 1.38 Å.", "At a charge of +2, HSE06 leaves a force of 1.7 eV/Å, net of any in the perfect cell, on an atom, so that state might gain up to some tenths of an eV by relaxing. With self-interaction taken out, the study in r²SCAN traps a hole 2.16 eV from the valence-band top, at a charge of −2. Methods can differ by half an eV or more on such a carrier, even on one structure.", "At a charge of +1 at least one starting structure didn't settle, or rearranged the whole cell, and is left out. At a charge of −1 or above, the vacancy's holes can bond the anions around it in many ways. So further starting structures brought those anions together, or moved one towards the empty site. The most promising new structures, if any, were also relaxed in r²SCAN, and count where it finds them clearly lower. A still lower one isn't ruled out.", "The study in r²SCAN has these doubts, which the hybrid hasn't tested. With the Fermi level at the valence-band top, Al on Y's site and a distant vacancy of Al together cost 2.1 eV less, so there this vacancy may turn into such a pair.", "In the study in r²SCAN, the last hole at a charge of +2 is bound hardly more deeply, if at all, than one that traps itself in the perfect crystal, which gains 0.98 eV with its self-interaction avoided. So it may belong or pass to the host, and that charge may not be stable. HSE06 often makes so wide a gap too narrow, by a few tenths of an eV or, in the widest, by over 2 eV, so levels may lie further from one edge or both than is given, and one just inside the true gap may be missed."]}, "run_times": {"this_property": ["Our DFT code, r²SCAN single point (60 atoms, 12 k-points): 19 s on 4 vCPUs (AMD EPYC 9R45).", "Our DFT code, HSE06 single point with band energies (60 atoms, 6 k-points, bands at 1 k-point): 3.1 min on 32 vCPUs (AMD EPYC).", "Our DFT code, r²SCAN single point with band energies (60 atoms, 24 k-points, bands at 4 k-points): 19 s on 16 vCPUs (AMD EPYC).", "Our DFT code, r²SCAN DFPT Γ-point phonons, permittivity and Born charges with their ground state (60 atoms, 12 k-points, further k-points of its own for the field's response): 4.7 min on 16 vCPUs (AMD EPYC).", "pydefect, finite-size charge corrections, 76 runs: 2 to 7 s each on 4 vCPUs, summing to 3.3 min.", "Its runs, timed or not, include those on the perfect crystal, and the semilocal search for the defect's structures."]}}